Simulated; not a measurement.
{"material": "amorphous SiO₂/largely crystalline HfO₂ with an oxide layer of 75% Ce and 25% Tc", "family": "dipole layers between amorphous silica and largely crystalline hafnia", "design": {"dopant": "Ce", "codopant": "Tc", "share": 25}, "added_cations_1e14_per_cm2": {"Ce": 5.44, "Tc": 1.81}, "method": "Learned potentials made this structure. NEP89 quenched the two films, and PET-MAD relaxed them, and then, with every mass set to 25 u, melted the middle of the stack at 5000 K, held it at 3200 K for 4.5 ps, cooled it to 1400 K in 9 ps and then to 100 K, and relaxed it. r²SCAN in our DFT code at 500 eV (PAW, Γ point, dipole correction) then relaxed it for up to 12 steps, towards 0.12 eV/Å. Atoms tagged 0 stayed where the potentials put them, and those tagged 2 moved as one body. The undoped stacks' and crystalline oxides' values were calculated beforehand in our DFT code, with the same PAW files. A threshold shift is the vacuum step of a blank, which is the same stack with a layer of HfO₂, less this stack's. In trials with Tc alone, no chain of bonds joined the silica to the hafnia in 8 of 11 cells. The shift of such a cell is that of two separate faces with the oxide between them, and not of a bonded gate stack.", "check_against_measurements": {"summary": "This method missed its check against measured shifts twice. At first, against the stack with no layer, only three of La, Al, Y, Mg and Sc had the right sign, where four were asked. The blank was brought in after that, and Ti, Ta, Sr and three lanthanides were tried, the last with Y standing in for them in the melt. Differences between layers were then 0.32 V off (root mean square), where 0.25 was allowed and predicting no change gives 0.44. Against the blank, ten of the 11 shifts were too negative, and two of the three measured as positive weren't reproduced. The most negative shift was about twice the largest reported for it, and for the four new elements with negative measured shifts, differences were no better than predicting none. So the check supports a large change's direction, and not its size. Most measured doses are unknown, and two values are inferred from abstracts. The other elements, and the gap, thickness and energy, are unchecked.", "properties": {"threshold shift": {"bar": "missed, with differences between layers 0.32 V off, where 0.25 was allowed and predicting no change gives 0.44, and two of three measured positive shifts not reproduced", "least_change_taken_as_resolved": "0.75 V"}}}, "limits": "There is no silicon channel, gate metal or fixed charge, and the layer was put at the interface by hand. The potentials have no explicit long-range electrostatics. PET-MAD's energies favour large dipoles more than r²SCAN's do, so it probably exaggerates differences between layers. The slab's free faces can set its gap. The melt's height is fixed by an assumed volume for each oxide, which the added thickness mostly repeats.", "zero_of_the_shifts": "The blank only adds HfO₂ to HfO₂, which should shift nothing, yet its vacuum step lies 0.26 ± 0.05 V from that of the stack with no layer, for an unknown cause. So the zero of these shifts is unsure by about that much, and those from the blank were mostly more negative than the measured ones.", "cells": 114, "threshold_shift_V": {"mean": -0.52, "standard_error": 0.061}, "added_thickness_angstrom": {"mean": 3.719, "standard_error": 0.026}, "slab_gap_r2SCAN_plus_HSE06_opening_eV": {"mean": 1.938, "standard_error": 0.039}, "energy_per_cation_from_crystalline_oxide_eV": {"mean": 0.527, "standard_error": 0.039}, "single_cells_shifts_V": [-0.3, -0.46, -0.94, -0.65, -1.78, -0.07, -1.15, 0.12, -0.59, -0.8, -0.12, -0.22, -0.69, -0.62, 0.45, 0.12, 0.42, -1.44, -0.37, -0.3, 0.36, -0.61, 0.34, -1.46, -0.16, -0.15, -0.05, -0.87, -0.5, 0.29, -0.18, -1.17, 0.32, -0.77, -0.26, 0.52, 0.97, -0.57, -0.25, 0.03, -0.22, -0.4, -0.34, -0.79, -0.83, -0.48, 0.28, -0.78, -0.61, -0.32, -0.77, -0.33, -0.2, -0.97, -0.47, -0.36, -0.98, -0.27, 0.5, -0.87, -0.87, -0.72, -0.14, 0.74, -0.83, -1.66, -0.84, -1.62, 0.26, -0.81, -1.65, -0.94, -0.74, 0.56, -0.55, -0.12, -0.33, -0.17, 0.16, -1.73, -0.15, -0.4, -1.7, -0.31, 0.22, -0.16, -0.53, -0.51, -0.35, -0.8, -0.59, 0.29, 0.02, 0.52, -1.49, -1.71, -1.39, -0.3, -0.64, -1.86, -2.03, -1.88, -1.51, -0.03, -0.42, -1.12, -1.59, -0.98, -0.5, -0.9, 0.57, -0.2, -1.9, -0.19], "report": "Means over 114 cells, each ± its standard error. Learned potentials melted, quenched and relaxed them, and r²SCAN relaxed their middles further.\nLeft out: 13 because the gap was under 0.2 eV; 1 because the run crashed or passed its time limit.\nThreshold shift from the blank: −0.52 ± 0.06 V. Single cells scatter by 0.65 V, with quartiles of −0.86, −0.47 and −0.15 V.\nThat is a dipole of −0.19 ± 0.02 D for each added cation, counted positive where the hafnia's side is positive.\nFrom the stack with no layer, the shift would be −0.25 ± 0.06 V. The check against measurements didn't settle which zero is better.\nFormal ionic charges on the same atoms, with no electronic screening, would give −1.69 ± 0.45 V from the blank.\nIn 4 of the cells, HSE06 at fixed atoms moves the shift by −0.08 ± 0.02 V. That isn't included.\nNo measured shift was compared for Ce.\nNo measured shift was compared for Tc.\nCe: effective coordination number 4.8, with Ce–O bonds of 2.21 Å. Of its oxygens, 34% also bind Si and 54% Hf. Its depths have a standard deviation of 2.5 Å.\nTc: effective coordination number 4.2, with Tc–O bonds of 1.75 Å. Of its oxygens, 8% also bind Si and 36% Hf. Its depths have a standard deviation of 1.9 Å.\nAgainst the stack with no layer, Si–O–Si bridges change by −1.9 ± 0.2 a cell, and oxygens on just one Si by +4.1 ± 0.5. Against the blank, whose HfO₂ itself opens about two bridges, they change by +0.1 ± 0.2 and −0.0 ± 0.4.\nCells with an O–O bond: 2.\nThickness added to the stack with no layer: +3.72 ± 0.03 Å. The melt was held 3.69 Å taller, by an assumed 50.8 Å³ for each added cation with its oxygen, so this thickness mostly repeats an input.\nGap of the whole slab: 1.94 ± 0.04 eV, against 5.09 in the blank. It is r²SCAN's mean of 1.05 eV, plus the 0.89 eV that HSE06 adds in 4 of the cells.\nIn r²SCAN the highest filled state lies 92% on O, with 47% in the two unmelted outer layers. In r²SCAN the lowest empty state lies 59% on Ce, 20% on O, 19% on Tc, with 0% in the two unmelted outer layers. A state's shares are as our DFT code divides it among the atoms, and another division would give other shares.\nEnergy to take in a cation from CeO₂ (space group 225, relaxed in r²SCAN in VASP) and Tc₂O₇ (space group 61, at its PBEsol structure): +0.53 ± 0.04 eV. It includes what the fast quench leaves in the glass.\nIn trials with Tc alone, no chain of bonds joined the silica to the hafnia in 8 of 11 cells. The shift of such a cell is that of two separate faces with the oxide between them, and not of a bonded gate stack.\nr²SCAN's root mean square force on the melted atoms was 0.32 eV/Å before it relaxed them. The largest force left in a cell has a median of 0.12 eV/Å, and is at most 1.84.", "run_times": ["melt and quench of 2 cells with the learned potential PET-MAD, 64 runs (171 atoms): 2,659 to 7,281 s each on 4 vCPUs (AMD EPYC, Intel Xeon).", "r²SCAN relaxation in our DFT code, 127 runs (171 atoms): 703 to 15,956 s each on 16 vCPUs (AMD EPYC, Intel Xeon).", "HSE06 single point in our DFT code, 4 runs (171 atoms): 905 to 3,491 s each on 16 vCPUs (AMD EPYC, Intel Xeon).", "r²SCAN relaxation in our DFT code, with no result as it passed its time limit: 21,604 s on 16 vCPUs (AMD EPYC)."]}